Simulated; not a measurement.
{"step": "Al(N(CH3)2)2(acac)* → Al(N(CH3)2)(acac)* + N(CH3)2*", "abbreviations": {"acac": "acetylacetonate, C5H7O2"}, "face": "Ni₂Al₃(10-11)", "about": "Part of a network of reactions for the thermal atomic layer deposition of Ni2Al3 on itself. The slab was cut from the crystal at rev-vdW-DF2's lattice (a = 4.023, c = 4.895 Å), and is 8.5 Å thick, with its lowest 56% of atoms held and Al outermost. In rev-vdW-DF2 it had the lowest surface energy of 27 endings of 9 low-index faces that aren't polar, each in its smallest cell, at chemical potentials midway between those of the film's equilibria with its two neighbouring solids. In rev-vdW-DF2's tests of this slab with Cl, CO and an adatom, a finer k-mesh than the energies' moved an energy of adsorption by up to 0.01 eV (0.9%), a wider cell (where the site was the same) by 0.01 eV (0.9%), and more held layers by 0.04 eV (2.9%), where the percentages are of those energies' mean size.", "method": "Plane-wave PAW DFT in our DFT code. rev-vdW-DF2 made the structures and vibrations, from starts that learned potentials proposed, and r²SCAN+rVV10, optB88-vdW and RPBE are single points on those structures. optB88-vdW is close kin to rev-vdW-DF2, so their agreement shows little, and RPBE has no dispersion, so it binds large fragments too weakly. A star marks what is adsorbed. Each fragment is alone in its cell on a clean face, where a film that grows is crowded and rough. Energies are electronic, with no zero-point energy unless they say so. The slab is Al96Ni48, with its lowest 80 atoms held, in a cell of 1.93 nm² by 27.5 Å, with a dipole correction. Its k-mesh is 2×2 shifted for structures and 3×3 for energies, which are extrapolated from a Gaussian smearing of 0.2 eV. Each energy had a search for lower electronic states. rev-vdW-DF2's also tested for a magnet, and the other methods have spin only where it found one. Wavenumbers are with the slab held still, so by the reduced mass the stretch of a bond to one of its atoms is too low, by up to about half where that atom is much the lighter. Reactants and products are each at their lowest found, and apart, from runs that aren't among those timed here. Free molecules and solids were relaxed in rev-vdW-DF2 too, in cells and meshes of their own, and each method has one cutoff for them and the slab. Atoms count as bonded within 1.22 times the sum of their covalent radii plus 0.1 Å, and hollows of different stacking aren't told apart.", "search": "The learned potential PET-MAD began 18 scans and 40 guesses with the bonds half made, and refined the lowest, which it also tried at 24 other places. Another learned potential climbed from 32 copies of the lowest tops. DFT tried 3 of the lowest paths, and a lower one may exist. Moves between sites and conformers are taken to be faster than the step. One calculator jumped between all these structures, which is the likely cause of any warning on its trajectory's energy.", "known_errors": ["Against 15 barriers of small molecules on Ru, Rh, Ir and NiAl, derived from measurements (three are those of functionals that match molecular beams, one of them RPBE), the mean absolute error was 0.41 eV (46% of the mean size) in rev-vdW-DF2, 0.50 (55%) in r²SCAN+rVV10, 0.35 (39%) in optB88-vdW and 0.16 (18%) in RPBE. On average rev-vdW-DF2 put the 7 from the gas 0.56 eV (77%) too low, the 5 splittings on the surface 0.29 eV (31%) too low and the 3 recombinations 0.28 eV (22%) too high. In rev-vdW-DF2, 29 differences between them of over 0.2 eV (0.87 on average) were 58% off, and 86% had the right sign. So rev-vdW-DF2 missed our pass mark (0.2 eV and 25%, with differences under 50% off and 85% right in sign). RPBE met it. Trends between faces are barely tested. No measured case had a halogen, a precursor or a large ligand, or was on Mo or a silicide.", "In all 26 whole reactions that were checked against tabulated enthalpies (of metal halides, carbonyls and RuO₄), all four methods put the way from the gaseous precursor to the film too far uphill, by a mean 1.6 to 1.9 eV a molecule (47% to 57% of the mean size). Their spread doesn't show this error, and how it's shared among the steps is unknown.", "A random 162 steps were searched again on PET-MAD alone, about three times as hard and from another seed. In rev-vdW-DF2 its top was over 0.1 eV lower (about 14% of a typical barrier) in 24, and that much higher in 11. Only 10 of the lower ones were converged saddles that lead to the products, and those were at most 0.5 eV lower.", "As a test of the program alone, VASP made r²SCAN+rVV10 single points on the same structures for 1099 steps of smaller fragments without spin. Its barriers differed from our DFT code's by a mean 0.004 eV (0.6% of their mean size), and by at most 0.03."], "outcome": "The top is a saddle that was converged on DFT's forces, with a negative curvature along its mode. DFT relaxations from its two sides gave the structures before and after it. Those could stop at 0.05 eV/Å, so either may be a shelf and no true minimum.", "top_above_the_reactants_eV": {"rev-vdW-DF2": 0.52, "r²SCAN+rVV10": 0.63, "optB88-vdW": 0.53, "RPBE": 0.4, "range": "0.23 eV, 44% of their mean size (0.11 eV without RPBE)"}, "top_above_the_free_molecule_eV": {"rev-vdW-DF2": -3.03, "r²SCAN+rVV10": -3.22, "optB88-vdW": -3.2, "RPBE": -0.81, "range": "2.41 eV, 94% of their mean size (0.19 eV without RPBE)", "signs": "agree"}, "reaction_energy_eV": {"rev-vdW-DF2": -0.31, "r²SCAN+rVV10": -0.3, "optB88-vdW": -0.17, "RPBE": -0.41, "range": "0.24 eV, 81% of their mean size (0.14 eV without RPBE)", "signs": "agree"}, "rates": {"about": "By transition-state theory, at kT/h over the highest in free energy of the top and the two sides, with no tunnelling, diffusion or count of equivalent paths. Where two fragments meet, a constant is per site, and is to be multiplied by both coverages. The adsorbate's atoms vibrate harmonically on a rigid slab, with imaginary modes and those under 50 cm⁻¹ raised to that, which understates the entropy of what is loosely bound.", "°C": [200, 300, 400], "forward": {"rev-vdW-DF2_zero_point_change_to_the_top_eV": -0.06, "rev-vdW-DF2_prefactor_over_the_top_at_300_°C_per_s": "1.7e+13", "log10_rate_constant_per_s": {"rev-vdW-DF2": [8.3, 9.2, 9.8], "r²SCAN+rVV10": [7.1, 8.2, 9.0], "optB88-vdW": [8.2, 9.1, 9.8], "RPBE": [9.6, 10.3, 10.8], "range": [2.5, 2.1, 1.8], "range_without_RPBE": [1.2, 1.0, 0.8]}}, "backward": {"rev-vdW-DF2_zero_point_change_to_the_top_eV": -0.06, "rev-vdW-DF2_prefactor_over_the_top_at_300_°C_per_s": "7.6e+13", "log10_rate_constant_per_s": {"rev-vdW-DF2": [5.6, 7.1, 8.1], "r²SCAN+rVV10": [4.6, 6.2, 7.4], "optB88-vdW": [7.0, 8.2, 9.1], "RPBE": [5.9, 7.3, 8.3], "range": [2.4, 2.0, 1.7], "range_without_RPBE": [2.4, 2.0, 1.7]}}, "from_the_gas": {"about": "Of an ideal gas that is trapped at every collision, and then either leaves or takes this step, on 15 sites a nm².", "collisions_per_site_and_s_at_10_Pa": [5500.0, 5000.0, 4600.0], "log10_chance_per_collision": {"rev-vdW-DF2": [0.0, 0.0, 0.0], "r²SCAN+rVV10": [0.0, 0.0, 0.0], "optB88-vdW": [0.0, 0.0, 0.0], "RPBE": [-0.2, -1.3, -2.3], "range": [0.2, 1.3, 2.3], "range_without_RPBE": [0.0, 0.0, 0.0]}}}, "in_rev-vdW-DF2": {"apart": {"Al(N(CH3)2)2(acac)*": "Al to 1 Al; O to 1 Al (×2); C to 1 Al; N to 1 Al", "Al(N(CH3)2)(acac)*": "Al to 4 Al and 1 Ni; C to 1 Al; O to 1 Al (×2); N to 1 Al", "N(CH3)2*": "N to 2 Al"}, "along_the_path": {"before": {"eV_against_the_top_on_the_structures_mesh": -0.51, "parting_Al1–N20_Å": 2.1, "bonded": "Al to 4 Al; C to 1 Al; O to 1 Al (×2); N to 1 Al"}, "top": {"eV_against_the_top_on_the_structures_mesh": 0.0, "parting_Al1–N20_Å": 3.36, "bonded": "Al to 3 Al; C to 1 Al; O to 1 Al (×2); N to 1 Al"}, "after": {"eV_against_the_top_on_the_structures_mesh": -0.35, "parting_Al1–N20_Å": 3.92, "bonded": "Al to 3 Al; C to 1 Al; O to 1 Al (×2); N to 2 Al"}}, "at_the_top": {"bonds_to_the_slab_Å": {"Al1–Al(s)": [2.73, 2.77, 3.03], "C6–Al(s)": [2.13], "O7–Al(s)": [1.85], "O15–Al(s)": [1.97], "N20–Al(s)": [1.88]}, "own_bonds_Å": {"C2–C6": 1.52, "Al1–O7": 1.87, "C6–O7": 1.49, "C6–C8": 1.47, "C8–C10": 1.36, "C10–C11": 1.49, "Al1–O15": 1.88, "C10–O15": 1.4, "C16–N20": 1.46, "N20–C21": 1.45, "Al1–N29": 1.8, "C25–N29": 1.45, "N29–C30": 1.45}, "bader_charge_e": -2.45, "bader_charges_e": {"Al1": 1.73, "C2": 0.03, "C6": -0.11, "O7": -1.43, "C8": -0.07, "C10": 0.37, "C11": 0.03, "O15": -1.44, "C16": 0.34, "N20": -1.38, "C21": 0.33, "C25": 0.36, "N29": -1.41, "C30": 0.36}, "work_function_eV": {"clean": 3.88, "with_it": 3.61}, "largest_move_of_a_slab_atom_Å": 0.53, "wavenumbers_cm-1": "64i 50 62 72 89 93 108 118 136 147 156 169 179 191 202 218 221 240 247 260 261 268 272 278 297 323 339 356 375 379 416 493 495 507 539 571 640 700 739 825 854 924 938 972 990 1004 1011 1035 1053 1057 1061 1079 1110 1123 1129 1139 1160 1168 1218 1257 1276 1348 1355 1374 1394 1396 1399 1406 1412 1413 1415 1420 1422 1427 1434 1436 1451 1454 1470 1593 2835 2842 2846 2853 2855 2867 2885 2896 2901 2905 2912 2956 2960 2963 2977 2985 2997 3022 3056", "structure_Å": "Al1 0.00 0.00 2.24; C2 2.52 -2.92 3.09; H3 3.48 -2.58 2.67; H4 2.62 -3.99 3.34; H5 2.34 -2.35 4.03; C6 1.39 -2.70 2.10; O7 1.34 -1.24 1.81; C8 0.10 -3.19 2.62; H9 0.14 -4.15 3.15; C10 -1.12 -2.59 2.58; C11 -2.34 -3.06 3.31; H12 -3.21 -3.08 2.64; H13 -2.57 -2.38 4.14; H14 -2.18 -4.08 3.70; O15 -1.29 -1.34 1.96; C16 -3.58 0.38 2.86; H17 -4.56 0.69 3.27; H18 -3.72 -0.55 2.29; H19 -2.91 0.16 3.71; N20 -3.03 1.43 2.01; C21 -2.91 2.65 2.79; H22 -2.32 2.48 3.71; H23 -3.90 3.05 3.09; H24 -2.39 3.45 2.22; C25 -0.23 -0.15 5.10; H26 0.69 -0.24 5.71; H27 -1.01 0.29 5.76; H28 -0.55 -1.17 4.84; N29 -0.02 0.66 3.92; C30 0.45 1.99 4.24; H31 -0.26 2.54 4.89; H32 0.60 2.59 3.32; H33 1.42 1.97 4.78; Al(s) -1.55 -1.35 0.01; Al(s) 0.50 1.68 0.10; Al(s) 1.26 -0.89 -0.01; Al(s) 1.73 -3.64 0.22; Al(s) -2.30 1.37 0.28"}}, "notes": ["Whatever has over nine atoms other than H is in a wider cell than the rest. Each energy is taken against its own cell's clean slab.", "No barrier was sought between the gas and its adsorbed state."], "run_times": ["a search for a fragment's poses with the learned potential PET-MAD (177 atoms): 1,713 s on 16 vCPUs (Intel Xeon).", "a search for a step's saddles with the learned potential PET-MAD (177 atoms): 3,224 s on 16 vCPUs (AMD EPYC).", "rev-vdW-DF2 search for a saddle and its ends in our DFT code, with the learned potential PET-MAD choosing the steps (177 atoms): 3,521 s on 16 vCPUs (Intel Xeon).", "rev-vdW-DF2 relaxation of a slab in our DFT code (144 atoms): 128 s on 16 vCPUs (Intel Xeon).", "rev-vdW-DF2 single point on a slab in our DFT code, with a search for lower electronic states, 2 runs (144 atoms): 99 to 707 s each on 16 vCPUs (AMD EPYC, Intel Xeon).", "r²SCAN+rVV10 single point on a slab in our DFT code, with a search for lower electronic states, 2 runs (144 to 177 atoms): 380 to 682 s each on 16 vCPUs (Intel Xeon).", "optB88-vdW single point on a slab in our DFT code, with a search for lower electronic states, 2 runs (144 to 177 atoms): 102 to 137 s each on 16 vCPUs (AMD EPYC).", "RPBE single point on a slab in our DFT code, with a search for lower electronic states, 2 runs (144 to 177 atoms): 76 to 162 s each on 16 vCPUs (AMD EPYC, Intel Xeon).", "searches for saddles and their ends with a learned potential, and not DFT (177 atoms): 38 s on one shared H100.", "a run of our DFT code that needed more memory (177 atoms): 597 s on 16 vCPUs (AMD EPYC).", "rev-vdW-DF2 single point on a slab in our DFT code, with a search for lower electronic states (177 atoms): 336 s on 32 vCPUs (AMD EPYC).", "rev-vdW-DF2 force constants of an adsorbate by finite differences in our DFT code, 6 runs (177 atoms): 1,086 to 2,762 s each on 16 vCPUs (AMD EPYC, Intel Xeon)."]}